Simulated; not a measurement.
{"formula": "La2YPd2", "space_group": "P4/mbm", "property": "orbital make-up of the electronic states", "method": {"name": "r²SCAN, with Löwdin's projections of the states", "program": "our DFT code", "known_error": "In our tests on 61 crystals, our DFT code and VASP agreed within 0.05 eV on a centre and 1 point on a share nine times in ten, but another choice of orbitals often changes a share by 10 to 60% of itself, and typically moves a centre by 0.1 eV, or by 0.3 for an early metal's d and 0.7 for a metal's p."}, "notes": ["Our DFT code projects the states on free atoms' orbitals, made orthogonal by Löwdin's method, and our own script averages over energy, so counts and shares are approximate.", "A shell's centre is the mean energy of the middle 80% of its filled states, over all its element's atoms, and its marks are the means around their 10% and 90% points. Its count includes its share of the bonds, so a formally empty shell has one too.", "Energies are from the Fermi level, and states are counted down to −12 eV, or −17 for La 5d and Y 4d. A shell may have gaps between its marks, so its centre is a mean and needn't be a level. Weight in a distant band can pull a mark far out, and the centre too.", "Densities of states are of both spins, and are converged to about 5%, except beside narrow peaks and in dips. Those at the Fermi level are averaged over about 0.1 eV, so beside a steep edge they take in its tail.", "The rest of the states lies in shells that aren't named, such as most elements' outer s, or in no orbital, as between the atoms. Most metals' empty p shells aren't projected on, so their neighbours' counts and shares take in part of that weight.", "The d shells of La and Y are wide enough to take in part of the neighbours' states, so their weight in the filled states and at the Fermi level can be too high.", "The f shell of La is empty in the free atom, so its count is mixed in from other states, and its weight in the filled states and at the Fermi level depends much on the projection."], "structure": {"cell": {"a": 8.019, "c": 4.116}, "sites": [["La", "4g", 0.1694, 0.6694, 0], ["Y", "2b", 0, 0, 0.5], ["Pd", "4h", 0.3701, 0.8701, 0.5]], "relaxed_in": "r²SCAN", "starting_structure": "a calculated one from the Open Quantum Materials Database"}, "values": {"filled_shells": {"La 5d": {"electrons_per_atom": 2.2, "centre_eV": -1.94, "lower_mark_eV": -3.9, "upper_mark_eV": -0.2}, "La 4f": {"electrons_per_atom": 0.2, "centre_eV": -1.94, "lower_mark_eV": -3.7, "upper_mark_eV": -0.1}, "Y 4d": {"electrons_per_atom": 1.8, "centre_eV": -1.39, "lower_mark_eV": -3.6, "upper_mark_eV": -0.2}, "Pd 4d": {"electrons_per_atom": 9.2, "centre_eV": -3.43, "lower_mark_eV": -4.0, "upper_mark_eV": -2.7}}, "states_at_the_fermi_level_per_eV_per_atom": 0.98, "mean_states_per_eV_per_atom_in_ranges_from_the_fermi_level": {"−1.5 to 0 eV": 0.6, "−0.3 to 0 eV": 0.78, "0 to 0.3 eV": 0.99, "0 to 1.5 eV": 1.42}, "shares_at_the_fermi_level_percent": {"La 5d": 53, "Y 4d": 23, "La 4f": 5, "Pd 4d": 5, "the rest": 14}, "states_at_the_fermi_level_per_eV_per_atom_of_its_element": {"La 5d": 1.29, "La 4f": 0.12, "Y 4d": 1.14, "Pd 4d": 0.12}}, "ground_state": {"method": "r²SCAN", "program": "our DFT code", "energy_above_hull_meV_per_atom": 43, "magnetic_order": "none"}, "notes_on_the_results": {"notes": ["Within 1.5 eV of the Fermi level the density of states, per eV and atom and averaged over about 0.1 eV, is highest (2.01) at +0.80 eV. Within 1.5 eV of the Fermi level it is lowest (0.29) at −0.85 eV."]}, "run_times": {"this_property": ["Our DFT code, r²SCAN single point with density of states (10 atoms, 225 k-points, 1,024-point k-mesh for the density of states): 21 s on 16 vCPUs (AMD EPYC)."]}}